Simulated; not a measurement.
{"film": "amorphous In–Ga–Zn oxide (In:Ga:Zn = 4:2:3)", "defect": "one H in an oxygen vacancy", "method": "Plane-wave PAW DFT in VASP 6.6.1, with the potentials In_d, Ga_d_GW, Zn, O and H, at 450 eV, in a periodic amorphous cell of about 72 metal atoms, made self-consistent at the one k-point (¼, ¼, ¼). Each run begins with a rough one in PBEsol, which in a charged cell gives a BRMIX warning, as it starts from neutral atoms. Every run is a single point at a structure that r²SCAN relaxed in our DFT code, in a cell that a learned potential had quenched. A defect's structure is a minimum from a search about one site. It needn't be the lowest there, nor its charge the stable one. The cell has one defect for about 100 O, and a uniform background cancels any charge. Its O are matched to the perfect film's by the least movement, which also names any vacant site, and a distance from the defect is from the nearest of that site and its H. r²SCAN and LAK are meta-GGAs, and HSE06 is a screened hybrid. A hyperfine coupling, as ESR or ENDOR sees it, is between the cell's one unpaired electron and a nucleus, with the atoms at rest, scalar relativity and no spin–orbit coupling. It has an isotropic (Fermi contact) part and a dipolar one, and its principal values include both. The core's polarisation is included for O, and left out for the metals. The nuclear g-factors are 5.586 for ¹H, −0.758 for ¹⁷O, 1.231 for ¹¹⁵In, 1.344 for ⁶⁹Ga and 0.350 for ⁶⁷Zn, from PySCF's table. An atom's spin is that within its own sphere, so the atoms' spins add up to less than one, and H's small sphere holds only about 37% of a neutral H atom's. The spread is the share of the atoms over which the spin lies, by the participation ratio of their spins' sizes. The pattern's standard deviation is that in field of all the ESR lines together, resolved splittings included, from the couplings of all the cell's In, Ga and H, taken as those isotopes, over all directions, at a g of 2 and in a much greater field. It isn't one line's width, and where one nucleus gives most of it, ESR may see separate lines. In, Ga and Zn count as bonded to O within 2.65, 2.35 and 2.5 Å, and to H within 2.45, 2.2 and 2.25, and H to O within 1.3.", "film's_making": "The film is modelled by 6 cubic, periodic and stoichiometric cells of 168 atoms, with no surface and no hydrogen of their own. A learned potential cooled each from a melt, at 10 K/ps from 1,900 to 700 K, at no pressure. 2 more of this film's cells were dropped for beginning to crystallise. r²SCAN relaxed the cells to zero pressure, though a cube keeps a shear stress of about 1 GPa, and aged them: it put a vacancy (neutral, and +2) or a proton at each O, or a hydride beside each metal atom, relaxed, undid that and relaxed again, and kept any form that was over 0.04 eV lower with no O–O or metal–metal bond. A wider search can still find lower ones. A sputtered or ALD film isn't made so, and its structure may differ.", "known_errors": "Such a form is almost never the stable one, and many sites have none. Of about 2,100, 99% lay over the mean of the two neighbouring charges in HSE06, and a neutral H atom by 1.7 to 3.2 eV. In eight small radicals in r²SCAN, each element's largest principal values were on average within 3% of those of PySCF with all electrons. In another, whose spin lies in a p orbital of O, r²SCAN's isotropic part there was 50% too large, and HSE06's 4%. At a Zn with spin in its d shell, the core's term that is left out can exceed the isotropic coupling. In six defects' cells in r²SCAN, four k-points moved the largest isotropic coupling by at most 3%, though in three the gap closed, so a larger cell, which wasn't tried, might not hold the electron so. LAK's and HSE06's values are at r²SCAN's structure, and would differ at their own. No second code has repeated a film.", "lab_check": "Against the largest principal values at ten nuclei, of interstitial Zn in ZnSe, H in CaF₂, muonium in MgO and the radicals ZnH, GaO and InO, HSE06's median miss was 5%, with eight within 30%, which passes our bars of 15% and three quarters. r²SCAN's was 5%, and LAK's 6%. But the only Ga and In among them, in GaO and InO, were 46 and 68% too small in HSE06, 30 and 44% in r²SCAN, and 10 and 12% in LAK. We found no measured coupling of a vacancy, or in a film.", "series": "Hyperfine couplings: single H atoms in oxygen vacancies in amorphous In–Ga–Zn oxide (In:Ga:Zn = 4:2:3)", "cell": {"name": "cell 5, site 72", "atoms_with_no_defect": "In32 Ga16 Zn24 O96", "side_Å": 12.91, "film's_density_g/cm³": 6.04}, "charge": "0", "hydrogen_is": "H on metal", "metals_about_the_vacant_site_in_the_perfect_film": "In3", "atoms_within_4_Å_of_the_defect_or_described_below,_by_their_numbers_in_this_cell,_xyz_in_Å": "the vacant site: 0.04 -0.23 -0.17; H 167: 0.00 0.00 0.00; In 1: -0.58 -1.62 1.17; In 12: 2.03 -0.31 -0.55; In 11: -0.60 2.00 -0.51; O 83: 1.60 1.80 -0.91; O 100: -0.58 0.03 2.66; O 111: -2.14 -1.92 -0.06; O 138: -2.04 0.98 -1.69; Zn 62: -2.23 -0.98 -1.71; O 120: 2.65 0.47 1.34; O 115: 0.04 2.65 1.43; Zn 67: 1.01 -3.05 -0.77; O 116: 1.74 -0.25 -2.70; In 18: 1.19 1.31 2.56; O 124: 1.19 -2.14 2.20; O 122: 2.91 -2.26 -0.20; O 130: -1.22 -1.59 -3.24; Ga 36: 0.34 -0.89 -3.76; In 4: 1.37 1.94 -3.00; O 127: -0.38 3.07 -2.37; O 137: -2.29 3.24 0.18; In 21: 3.23 -2.36 2.00", "about_this_form": ["This form is a separate and much higher structure, and not the next lower charge's form with one electron fewer.", "In r²SCAN this form's highest filled level lies over the conduction edge or within 0.3 eV of it, so in a larger cell the band may take its electrons."], "electrons": "one more than O²⁻, OH⁻, H⁻ and H₂ need", "spin's_spread": {"r²SCAN": 0.051, "LAK": 0.048, "HSE06": 0.048}, "atom_with_the_most_spin_in_its_sphere": {"r²SCAN": "Zn 67", "LAK": "Zn 67", "HSE06": "Zn 67"}, "nuclei,_which_are_any_H_and_the_atoms_with_the_most_spin_or_contact_density": [{"nucleus": "¹H of atom 167", "neighbours_(and_how_many_O_each_metal_has)": "In at 2.08 Å (4 O), In at 2.13 Å (5 O), In at 2.15 Å (5 O); nearest O at 2.58 and 2.73 Å", "spin_in_s,_p_and_d": {"r²SCAN": "0.037 0.001 0.000", "LAK": "0.033 0.001 0.000", "HSE06": "0.034 0.001 0.000"}, "isotropic_coupling_MHz": {"r²SCAN": 145, "LAK": 130, "HSE06": 131}, "principal_values_MHz": {"r²SCAN": [141, 142, 151], "LAK": [126, 127, 137], "HSE06": [127, 127, 138]}}, {"nucleus": "⁶⁷Zn of atom 67", "neighbours": "O at 1.92, 2.01 and 2.14 Å; nearest metal Zn at 2.68 Å", "from_the_defect_Å": 3.04, "in_the_perfect_film": "O at 1.95, 1.99, 2.00 and 2.01 Å; nearest metal Zn at 2.81 Å", "moved_from_there_Å": 1.81, "spin_in_s,_p_and_d": {"r²SCAN": "0.115 0.066 -0.007", "LAK": "0.123 0.074 -0.012", "HSE06": "0.118 0.065 -0.004"}, "isotropic_coupling_MHz": {"r²SCAN": 532, "LAK": 549, "HSE06": 532}, "principal_values_MHz": {"r²SCAN": [521, 522, 552], "LAK": [537, 539, 572], "HSE06": [520, 522, 553]}}, {"nucleus": "¹⁷O of atom 111", "neighbours_(and_how_many_O_each_metal_has)": "Zn at 1.90 Å (4 O), Zn at 1.95 Å (4 O), In at 2.00 Å (4 O)", "from_the_defect_Å": 2.76, "in_the_perfect_film": "Zn at 2.00 Å (4 O), Zn at 2.00 Å (4 O), Zn at 2.01 Å (4 O), In at 2.08 Å (5 O)", "moved_from_there_Å": 0.66, "spin_in_s,_p_and_d": {"r²SCAN": "0.003 0.067 0.000", "LAK": "0.004 0.071 0.000", "HSE06": "0.004 0.064 0.000"}, "isotropic_coupling_MHz": {"r²SCAN": -28.3, "LAK": -31.9, "HSE06": -27.0}, "principal_values_MHz": {"r²SCAN": [-14.6, -15.2, -55.2], "LAK": [-18.7, -18.8, -58.1], "HSE06": [-13.4, -14.2, -53.2]}}, {"nucleus": "¹¹⁵In of atom 1", "neighbours": "O at 2.00, 2.11, 2.23 and 2.38 Å; H at 2.08 Å; nearest metal Zn at 2.88 Å", "from_the_defect_Å": 2.03, "in_the_perfect_film": "O at 2.07, 2.08, 2.09, 2.22 and 2.30 Å; nearest metal In at 2.92 Å", "moved_from_there_Å": 0.06, "spin_in_s,_p_and_d": {"r²SCAN": "0.010 0.022 0.014", "LAK": "0.007 0.023 0.014", "HSE06": "0.014 0.025 0.015"}, "isotropic_coupling_MHz": {"r²SCAN": 302, "LAK": 231, "HSE06": 359}, "principal_values_MHz": {"r²SCAN": [263, 274, 370], "LAK": [189, 199, 305], "HSE06": [316, 327, 435]}}, {"nucleus": "¹⁷O of atom 124", "neighbours_(and_how_many_O_each_metal_has)": "In at 2.07 Å (5 O), In at 2.11 Å (6 O), In at 2.11 Å (4 O)", "from_the_defect_Å": 3.25, "in_the_perfect_film": "In at 2.08 Å (5 O), In at 2.09 Å (6 O), In at 2.09 Å (5 O)", "moved_from_there_Å": 0.02, "spin_in_s,_p_and_d": {"r²SCAN": "0.007 0.040 0.000", "LAK": "0.006 0.043 0.000", "HSE06": "0.007 0.040 0.000"}, "isotropic_coupling_MHz": {"r²SCAN": -59.9, "LAK": -58.6, "HSE06": -64.5}, "principal_values_MHz": {"r²SCAN": [-51.7, -52.0, -76.2], "LAK": [-50.5, -50.6, -74.6], "HSE06": [-55.9, -56.3, -81.4]}}, {"nucleus": "¹¹⁵In of atom 12", "neighbours": "O at 2.13, 2.17, 2.17, 2.18 and 2.26 Å; H at 2.13 Å; nearest metal In at 2.92 Å", "from_the_defect_Å": 2.03, "in_the_perfect_film": "O at 2.10, 2.10, 2.17, 2.21, 2.21 and 2.32 Å; nearest metal In at 2.93 Å", "moved_from_there_Å": 0.1, "spin_in_s,_p_and_d": {"r²SCAN": "0.004 0.005 0.004", "LAK": "0.003 0.005 0.004", "HSE06": "0.006 0.007 0.004"}, "isotropic_coupling_MHz": {"r²SCAN": 145, "LAK": 97, "HSE06": 166}, "principal_values_MHz": {"r²SCAN": [133, 136, 167], "LAK": [83, 87, 120], "HSE06": [152, 155, 191]}}, {"nucleus": "¹¹⁵In of atom 21", "neighbours": "O at 2.07, 2.10, 2.17, 2.22 and 2.24 Å; nearest metal In at 3.26 Å", "from_the_defect_Å": 4.4, "in_the_perfect_film": "O at 2.08, 2.12, 2.13, 2.18 and 2.25 Å; nearest metal In at 3.25 Å", "moved_from_there_Å": 0.06, "spin_in_s,_p_and_d": {"r²SCAN": "0.006 0.000 0.000", "LAK": "0.005 0.000 0.000", "HSE06": "0.006 0.000 0.000"}, "isotropic_coupling_MHz": {"r²SCAN": 181, "LAK": 126, "HSE06": 171}, "principal_values_MHz": {"r²SCAN": [180, 180, 182], "LAK": [125, 125, 127], "HSE06": [170, 171, 173]}}], "ESR_pattern's_standard_deviation_mT": {"whole": {"r²SCAN": 42.1, "LAK": 31.6, "HSE06": 47.4}, "without_the_nucleus_that_adds_most": {"r²SCAN": 28.0, "LAK": 20.2, "HSE06": 29.2}}, "run_times": ["r²SCAN single point with spin, and hyperfine couplings, in VASP (168 atoms): 2,196 s on 16 vCPUs (Intel Xeon).", "LAK single point with spin, and hyperfine couplings, in VASP (168 atoms): 2,676 s on 16 vCPUs (Intel Xeon).", "HSE06 single point with spin, and hyperfine couplings, in VASP (168 atoms): 2,391 s on 32 vCPUs (Intel Xeon)."]}